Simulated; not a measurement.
{"step": "CF4* → CF3* + F*", "face": "Ir(111)", "about": "Part of a network of reactions for the thermal atomic layer deposition of Ir on itself. The slab was cut from the crystal at rev-vdW-DF2's lattice (a = 3.859 Å), and is 11.1 Å thick, with its lowest 67% of atoms held. In rev-vdW-DF2's tests of this slab with Cl, CO and an adatom, a finer k-mesh than the energies' moved an energy of adsorption by up to 0.02 eV (1.0%), a wider cell (where the site was the same) by 0.05 eV (2.3%), and more held layers by 0.06 eV (2.9%), where the percentages are of those energies' mean size.", "method": "Plane-wave PAW DFT in our DFT code. rev-vdW-DF2 made the structures and vibrations, from starts that learned potentials proposed, and r²SCAN+rVV10, optB88-vdW and RPBE are single points on those structures. optB88-vdW is close kin to rev-vdW-DF2, so their agreement shows little, and RPBE has no dispersion, so it binds large fragments too weakly. A star marks what is adsorbed. Each fragment is alone in its cell on a clean face, where a film that grows is crowded and rough. Energies are electronic, with no zero-point energy unless they say so. The slab is Ir96, with its lowest 64 atoms held, in a cell of 1.03 nm² by 30 Å, with a dipole correction. Its k-mesh is 2×2 shifted for structures and 3×3 shifted for energies, which are extrapolated from a Gaussian smearing of 0.2 eV. Each energy had a search for lower electronic states. rev-vdW-DF2's also tested for a magnet, and the other methods have spin only where it found one. Wavenumbers are with the slab held still, so by the reduced mass the stretch of a bond to one of its atoms is too low, by up to about half where that atom is much the lighter. Reactants and products are each at their lowest found, and apart, from runs that aren't among those timed here. Free molecules and solids were relaxed in rev-vdW-DF2 too, in cells and meshes of their own, and each method has one cutoff for them and the slab. Atoms count as bonded within 1.22 times the sum of their covalent radii plus 0.1 Å, and hollows of different stacking aren't told apart.", "search": "The learned potential PET-MAD began 18 scans and 40 guesses with the bonds half made, and refined the lowest, which it also tried at 24 other places. Another learned potential climbed from 32 copies of the lowest tops. DFT tried 2 of the lowest paths, and a lower one may exist. Moves between sites and conformers are taken to be faster than the step. One calculator jumped between all these structures, which is the likely cause of any warning on its trajectory's energy.", "known_errors": ["Against 15 barriers of small molecules on Ru, Rh, Ir and NiAl, derived from measurements (three are those of functionals that match molecular beams, one of them RPBE), the mean absolute error was 0.41 eV (46% of the mean size) in rev-vdW-DF2, 0.50 (55%) in r²SCAN+rVV10, 0.35 (39%) in optB88-vdW and 0.16 (18%) in RPBE. On average rev-vdW-DF2 put the 7 from the gas 0.56 eV (77%) too low, the 5 splittings on the surface 0.29 eV (31%) too low and the 3 recombinations 0.28 eV (22%) too high. In rev-vdW-DF2, 29 differences between them of over 0.2 eV (0.87 on average) were 58% off, and 86% had the right sign. So rev-vdW-DF2 missed our pass mark (0.2 eV and 25%, with differences under 50% off and 85% right in sign). RPBE met it. Trends between faces are barely tested. No measured case had a halogen, a precursor or a large ligand, or was on Mo or a silicide.", "A random 162 steps were searched again on PET-MAD alone, about three times as hard and from another seed. In rev-vdW-DF2 its top was over 0.1 eV lower (about 14% of a typical barrier) in 24, and that much higher in 11. Only 10 of the lower ones were converged saddles that lead to the products, and those were at most 0.5 eV lower.", "As a test of the program alone, VASP made r²SCAN+rVV10 single points on the same structures for 1099 steps of smaller fragments without spin. Its barriers differed from our DFT code's by a mean 0.004 eV (0.6% of their mean size), and by at most 0.03."], "outcome": "The top is a saddle that was converged on DFT's forces, with a negative curvature along its mode. DFT relaxations from its two sides gave the structures before and after it. Those could stop at 0.05 eV/Å, so either may be a shelf and no true minimum.", "top_above_the_reactants_eV": {"rev-vdW-DF2": 2.06, "r²SCAN+rVV10": 2.04, "optB88-vdW": 1.98, "RPBE": 2.21, "range": "0.23 eV, 11% of their mean size (0.08 eV without RPBE)"}, "top_above_the_free_molecule_eV": {"rev-vdW-DF2": 1.9, "r²SCAN+rVV10": 1.79, "optB88-vdW": 1.75, "RPBE": 2.3, "range": "0.55 eV, 28% of their mean size (0.15 eV without RPBE)", "signs": "agree"}, "reaction_energy_eV": {"rev-vdW-DF2": -0.13, "r²SCAN+rVV10": -0.26, "optB88-vdW": -0.19, "RPBE": 0.33, "range": "0.59 eV, 259% of their mean size (0.13 eV without RPBE)", "signs": "differ, but only by RPBE's"}, "rates": {"about": "By transition-state theory, at kT/h over the highest in free energy of the top and the two sides, with no tunnelling, diffusion or count of equivalent paths. Where two fragments meet, a constant is per site, and is to be multiplied by both coverages. The adsorbate's atoms vibrate harmonically on a rigid slab, with imaginary modes and those under 50 cm⁻¹ raised to that, which understates the entropy of what is loosely bound.", "°C": [200, 300, 400], "forward": {"rev-vdW-DF2_zero_point_change_to_the_top_eV": -0.09, "rev-vdW-DF2_prefactor_over_the_top_at_300_°C_per_s": "7.2e+12", "log10_rate_constant_per_s": {"rev-vdW-DF2": [-8.2, -4.5, -1.8], "r²SCAN+rVV10": [-8.0, -4.3, -1.7], "optB88-vdW": [-7.4, -3.8, -1.3], "RPBE": [-9.8, -5.8, -3.0], "range": [2.4, 2.0, 1.7], "range_without_RPBE": [0.8, 0.7, 0.5]}}, "backward": {"rev-vdW-DF2_zero_point_change_to_the_top_eV": -0.02, "rev-vdW-DF2_prefactor_over_the_top_at_300_°C_per_s": "3.7e+13", "log10_rate_constant_per_s": {"rev-vdW-DF2": [-9.6, -5.5, -2.6], "r²SCAN+rVV10": [-10.7, -6.4, -3.4], "optB88-vdW": [-9.5, -5.4, -2.6], "RPBE": [-6.3, -2.8, -0.3], "range": [4.4, 3.6, 3.1], "range_without_RPBE": [1.2, 1.0, 0.8]}}, "from_the_gas": {"about": "Of an ideal gas that is trapped at every collision, and then either leaves or takes this step, on 15 sites a nm².", "collisions_per_site_and_s_at_10_Pa": [8600.0, 7800.0, 7200.0], "log10_chance_per_collision": {"rev-vdW-DF2": [-21.6, -17.9, -15.3], "r²SCAN+rVV10": [-20.4, -16.9, -14.5], "optB88-vdW": [-20.1, -16.7, -14.2], "RPBE": [-25.9, -21.5, -18.3], "range": [5.8, 4.8, 4.1], "range_without_RPBE": [1.5, 1.2, 1.1]}}}, "in_rev-vdW-DF2": {"apart": {"CF4*": "no bond to the slab", "F*": "F to 1 Ir", "CF3*": "C to 1 Ir"}, "along_the_path": {"before": {"eV_against_the_top_on_the_structures_mesh": -2.06, "parting_F1–C2_Å": 1.34, "bonded": "no bond to the slab"}, "top": {"eV_against_the_top_on_the_structures_mesh": 0.0, "parting_F1–C2_Å": 2.35, "bonded": "F to 1 Ir"}, "after": {"eV_against_the_top_on_the_structures_mesh": -2.12, "parting_F1–C2_Å": 3.08, "bonded": "F to 1 Ir; C to 1 Ir"}}, "at_the_top": {"bonds_to_the_slab_Å": {"F1–Ir(s)": [1.99]}, "own_bonds_Å": {"C2–F3": 1.31, "C2–F4": 1.33, "C2–F5": 1.32}, "bader_charge_e": -0.46, "bader_charges_e": {"F1": -0.58, "C2": 1.97, "F3": -0.61, "F4": -0.62, "F5": -0.62}, "work_function_eV": {"clean": 5.75, "with_it": 5.71}, "d_band_centre_of_the_bonded_atoms_when_clean_eV": -2.13, "moment_of_the_cell_μB": 0.69, "largest_move_of_a_slab_atom_Å": 0.07, "wavenumbers_cm-1": "97i 11 29 43 63 86 113 123 427 487 499 642 877 1195 1227", "structure_Å": "F1 0.00 0.00 2.06; C2 -1.86 0.18 3.49; F3 -1.12 -0.25 4.49; F4 -3.02 -0.45 3.43; F5 -2.00 1.49 3.51; Ir(s) 0.00 0.01 0.06"}}, "notes": ["No barrier was sought between the gas and its adsorbed state."], "run_times": ["a search for a fragment's poses with the learned potential PET-MAD (101 atoms): 655 s on 16 vCPUs (Intel Xeon).", "a search for a step's saddles with the learned potential PET-MAD (101 atoms): 1,934 s on 16 vCPUs (AMD EPYC).", "rev-vdW-DF2 search for a saddle and its ends in our DFT code, with the learned potential PET-MAD choosing the steps, 3 runs (101 atoms): 967 to 2,753 s each on 16 vCPUs (AMD EPYC, Intel Xeon).", "rev-vdW-DF2 relaxation of a slab in our DFT code (96 atoms): 58 s on 16 vCPUs (AMD EPYC).", "rev-vdW-DF2 single point on a slab in our DFT code, with a search for lower electronic states, 3 runs (96 to 101 atoms): 37 to 1,148 s each on 16 vCPUs (AMD EPYC, Intel Xeon).", "r²SCAN+rVV10 single point on a slab in our DFT code, with a search for lower electronic states (96 atoms): 276 s on 16 vCPUs (AMD EPYC).", "optB88-vdW single point on a slab in our DFT code, with a search for lower electronic states (96 atoms): 70 s on 16 vCPUs (AMD EPYC).", "RPBE single point on a slab in our DFT code, with a search for lower electronic states (96 atoms): 52 s on 16 vCPUs (AMD EPYC).", "searches for saddles and their ends with a learned potential, and not DFT (101 atoms): 59 s on one shared H100.", "r²SCAN+rVV10 single point on a slab in our DFT code, with a search for lower electronic states, 2 runs (101 atoms): 1,162 to 2,135 s each on 32 vCPUs (Intel Xeon).", "optB88-vdW single point on a slab in our DFT code, with a search for lower electronic states, 2 runs (101 atoms): 247 to 294 s each on 32 vCPUs (AMD EPYC).", "RPBE single point on a slab in our DFT code, with a search for lower electronic states, 2 runs (101 atoms): 244 to 859 s each on 32 vCPUs (AMD EPYC, Intel Xeon).", "rev-vdW-DF2 force constants of an adsorbate by finite differences in our DFT code, 2 runs (101 atoms): 1,328 to 3,252 s each on 16 vCPUs (Intel Xeon).", "rev-vdW-DF2 single point on a slab in our DFT code, with a search for lower electronic states (101 atoms): 341 s on 32 vCPUs (AMD EPYC)."]}